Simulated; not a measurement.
{"step": "Al(CH2CHCH2)I2* → AlI2* + CH2CHCH2*", "face": "Ni₂Al₃(10-11)", "about": "Part of a network of reactions for the thermal atomic layer deposition of Ni2Al3 on itself. The slab was cut from the crystal at rev-vdW-DF2's lattice (a = 4.023, c = 4.895 Å), and is 8.5 Å thick, with its lowest 56% of atoms held and Al outermost. In rev-vdW-DF2 it had the lowest surface energy of 27 endings of 9 low-index faces that aren't polar, each in its smallest cell, at chemical potentials midway between those of the film's equilibria with its two neighbouring solids. In rev-vdW-DF2's tests of this slab with Cl, CO and an adatom, a finer k-mesh than the energies' moved an energy of adsorption by up to 0.01 eV (0.9%), a wider cell (where the site was the same) by 0.01 eV (0.9%), and more held layers by 0.04 eV (2.9%), where the percentages are of those energies' mean size.", "method": "Plane-wave PAW DFT in our DFT code. rev-vdW-DF2 made the structures and vibrations, from starts that learned potentials proposed, and r²SCAN+rVV10, optB88-vdW and RPBE are single points on those structures. optB88-vdW is close kin to rev-vdW-DF2, so their agreement shows little, and RPBE has no dispersion, so it binds large fragments too weakly. A star marks what is adsorbed. Each fragment is alone in its cell on a clean face, where a film that grows is crowded and rough. Energies are electronic, with no zero-point energy unless they say so. The slab is Al60Ni30, with its lowest 50 atoms held, in a cell of 1.21 nm² by 25 Å, with a dipole correction. Its k-mesh is 2×2 shifted for structures and 3×3 for energies, which are extrapolated from a Gaussian smearing of 0.2 eV. Each energy had a search for lower electronic states. rev-vdW-DF2's also tested for a magnet, and the other methods have spin only where it found one. Wavenumbers are with the slab held still, so by the reduced mass the stretch of a bond to one of its atoms is too low, by up to about half where that atom is much the lighter. Reactants and products are each at their lowest found, and apart, from runs that aren't among those timed here. Free molecules and solids were relaxed in rev-vdW-DF2 too, in cells and meshes of their own, and each method has one cutoff for them and the slab. Atoms count as bonded within 1.22 times the sum of their covalent radii plus 0.1 Å, and hollows of different stacking aren't told apart.", "search": "The learned potential PET-MAD began 32 scans, and refined the lowest, which it also tried at 24 other places. Another learned potential climbed from 32 copies of the lowest tops. DFT tried 1 of the lowest paths, and a lower one may exist. Moves between sites and conformers are taken to be faster than the step. One calculator jumped between all these structures, which is the likely cause of any warning on its trajectory's energy.", "known_errors": ["Against 15 barriers of small molecules on Ru, Rh, Ir and NiAl, derived from measurements (three are those of functionals that match molecular beams, one of them RPBE), the mean absolute error was 0.41 eV (46% of the mean size) in rev-vdW-DF2, 0.50 (55%) in r²SCAN+rVV10, 0.35 (39%) in optB88-vdW and 0.16 (18%) in RPBE. On average rev-vdW-DF2 put the 7 from the gas 0.56 eV (77%) too low, the 5 splittings on the surface 0.29 eV (31%) too low and the 3 recombinations 0.28 eV (22%) too high. In rev-vdW-DF2, 29 differences between them of over 0.2 eV (0.87 on average) were 58% off, and 86% had the right sign. So rev-vdW-DF2 missed our pass mark (0.2 eV and 25%, with differences under 50% off and 85% right in sign). RPBE met it. Trends between faces are barely tested. No measured case had a halogen, a precursor or a large ligand, or was on Mo or a silicide.", "In all 26 whole reactions that were checked against tabulated enthalpies (of metal halides, carbonyls and RuO₄), all four methods put the way from the gaseous precursor to the film too far uphill, by a mean 1.6 to 1.9 eV a molecule (47% to 57% of the mean size). Their spread doesn't show this error, and how it's shared among the steps is unknown.", "A random 162 steps were searched again on PET-MAD alone, about three times as hard and from another seed. In rev-vdW-DF2 its top was over 0.1 eV lower (about 14% of a typical barrier) in 24, and that much higher in 11. Only 10 of the lower ones were converged saddles that lead to the products, and those were at most 0.5 eV lower.", "As a test of the program alone, VASP made r²SCAN+rVV10 single points on the same structures for 1099 steps of smaller fragments without spin. Its barriers differed from our DFT code's by a mean 0.004 eV (0.6% of their mean size), and by at most 0.03."], "outcome": "The top is a saddle that was converged on DFT's forces, with a negative curvature along its mode. DFT relaxations from its two sides gave the structures before and after it. Those could stop at 0.05 eV/Å, so either may be a shelf and no true minimum.", "top_above_the_reactants_eV": {"rev-vdW-DF2": 0.74, "r²SCAN+rVV10": 0.76, "optB88-vdW": 0.75, "RPBE": 0.73, "range": "0.03 eV, 4% of their mean size (0.02 eV without RPBE)"}, "top_above_the_free_molecule_eV": {"rev-vdW-DF2": -2.56, "r²SCAN+rVV10": -2.62, "optB88-vdW": -2.61, "RPBE": -1.25, "range": "1.37 eV, 61% of their mean size (0.06 eV without RPBE)", "signs": "agree"}, "reaction_energy_eV": {"rev-vdW-DF2": -0.06, "r²SCAN+rVV10": 0.02, "optB88-vdW": -0.11, "RPBE": -0.32, "range": "0.34 eV, 267% of their mean size (0.13 eV without RPBE)", "signs": "too near zero to tell"}, "rates": {"about": "By transition-state theory, at kT/h over the highest in free energy of the top and the two sides, with no tunnelling, diffusion or count of equivalent paths. Where two fragments meet, a constant is per site, and is to be multiplied by both coverages. The adsorbate's atoms vibrate harmonically on a rigid slab, with imaginary modes and those under 50 cm⁻¹ raised to that, which understates the entropy of what is loosely bound.", "°C": [200, 300, 400], "forward": {"rev-vdW-DF2_zero_point_change_to_the_top_eV": -0.01, "rev-vdW-DF2_prefactor_over_the_top_at_300_°C_per_s": "3.3e+12", "log10_rate_constant_per_s": {"rev-vdW-DF2": [4.7, 6.1, 7.1], "r²SCAN+rVV10": [4.6, 6.0, 6.9], "optB88-vdW": [4.6, 6.0, 7.0], "RPBE": [4.9, 6.2, 7.2], "range": [0.3, 0.2, 0.3], "range_without_RPBE": [0.1, 0.1, 0.2]}}, "backward": {"rev-vdW-DF2_zero_point_change_to_the_top_eV": -0.01, "rev-vdW-DF2_prefactor_over_the_top_at_300_°C_per_s": "2.9e+12", "log10_rate_constant_per_s": {"rev-vdW-DF2": [4.0, 5.5, 6.5], "r²SCAN+rVV10": [4.7, 6.1, 7.0], "optB88-vdW": [3.4, 5.0, 6.1], "RPBE": [1.4, 3.4, 4.7], "range": [3.3, 2.7, 2.3], "range_without_RPBE": [1.3, 1.1, 0.9]}}, "from_the_gas": {"about": "Of an ideal gas that is trapped at every collision, and then either leaves or takes this step, on 15 sites a nm².", "collisions_per_site_and_s_at_10_Pa": [4500.0, 4100.0, 3800.0], "log10_chance_per_collision": {"rev-vdW-DF2": [0.0, 0.0, 0.0], "r²SCAN+rVV10": [0.0, 0.0, 0.0], "optB88-vdW": [0.0, 0.0, 0.0], "RPBE": [0.0, 0.0, 0.0], "range": [0.0, 0.0, 0.0], "range_without_RPBE": [0.0, 0.0, 0.0]}}}, "in_rev-vdW-DF2": {"apart": {"Al(CH2CHCH2)I2*": "Al to 1 Al; C to 1 Al (×2); I to 1 Al (×2)", "AlI2*": "Al to 2 Al; I to 1 Al", "CH2CHCH2*": "C to 1 Al (×3)"}, "along_the_path": {"before": {"eV_against_the_top_on_the_structures_mesh": -0.52, "parting_Al1–C7_Å": 1.99, "bonded": "Al to 2 Al; C to 1 Al (×2); I to 1 Al (×2)"}, "top": {"eV_against_the_top_on_the_structures_mesh": 0.0, "parting_Al1–C7_Å": 3.01, "bonded": "Al to 4 Al; C to 1 Al (×3); I to 1 Al"}, "after": {"eV_against_the_top_on_the_structures_mesh": -0.01, "parting_Al1–C7_Å": 3.29, "bonded": "Al to 3 Al; C to 1 Al (×3); I to 1 Al"}}, "at_the_top": {"bonds_to_the_slab_Å": {"Al1–Al(s)": [2.61, 2.67, 3.0, 3.02], "C2–Al(s)": [2.04], "C5–Al(s)": [2.05], "C7–Al(s)": [2.1], "I11–Al(s)": [2.85]}, "own_bonds_Å": {"C2–C5": 1.54, "C5–C7": 1.53, "Al1–I10": 2.55, "Al1–I11": 2.7}, "bader_charge_e": -2.49, "bader_charges_e": {"Al1": 0.8, "C2": -0.64, "C5": -0.56, "C7": -0.61, "I10": -0.69, "I11": -0.72}, "work_function_eV": {"clean": 3.87, "with_it": 4.54}, "largest_move_of_a_slab_atom_Å": 0.51, "wavenumbers_cm-1": "38i 20 30 38 51 74 93 159 163 188 259 327 367 392 437 512 579 614 783 907 955 1026 1046 1090 1134 1210 1350 1378 2833 2883 2915 2932 2965", "structure_Å": "Al1 0.00 0.00 2.05; C2 1.04 -3.98 2.16; H3 0.35 -3.40 2.80; H4 1.14 -4.98 2.62; C5 2.42 -3.32 2.04; H6 3.13 -3.76 2.77; C7 2.42 -1.79 2.18; H8 1.73 -1.48 2.99; H9 3.41 -1.42 2.48; I10 -1.29 -1.02 4.00; I11 1.72 1.90 2.91; Al(s) 2.18 -1.02 0.23; Al(s) -1.23 1.10 0.02; Al(s) 1.51 1.68 0.08; Al(s) -0.41 -1.56 -0.08; Al(s) 0.28 -4.35 0.30; Al(s) 3.06 -3.67 0.12"}}, "notes": ["No barrier was sought between the gas and its adsorbed state."], "run_times": ["a search for a fragment's poses with the learned potential PET-MAD (101 atoms): 1,057 s on 16 vCPUs (Intel Xeon).", "a search for a step's saddles with the learned potential PET-MAD (101 atoms): 2,448 s on 16 vCPUs (Intel Xeon).", "rev-vdW-DF2 search for a saddle and its ends in our DFT code, with the learned potential PET-MAD choosing the steps (101 atoms): 341 s on 16 vCPUs (AMD EPYC).", "rev-vdW-DF2 relaxation of a slab in our DFT code (90 atoms): 31 s on 16 vCPUs (AMD EPYC).", "rev-vdW-DF2 single point on a slab in our DFT code, with a search for lower electronic states, 3 runs (90 to 101 atoms): 43 to 650 s each on 16 vCPUs (Intel Xeon).", "r²SCAN+rVV10 single point on a slab in our DFT code, with a search for lower electronic states, 2 runs (90 to 101 atoms): 135 to 177 s each on 16 vCPUs (AMD EPYC).", "optB88-vdW single point on a slab in our DFT code, with a search for lower electronic states, 2 runs (90 to 101 atoms): 32 to 58 s each on 16 vCPUs (AMD EPYC).", "RPBE single point on a slab in our DFT code, with a search for lower electronic states, 2 runs (90 to 101 atoms): 42 to 62 s each on 16 vCPUs (AMD EPYC).", "searches for saddles and their ends with a learned potential, and not DFT (101 atoms): 20 s on one shared H100.", "rev-vdW-DF2 force constants of an adsorbate by finite differences in our DFT code, 2 runs (101 atoms): 527 to 1,141 s each on 16 vCPUs (AMD EPYC, Intel Xeon)."]}